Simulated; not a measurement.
{"step": "Si–H → bare Si + H in a nearby bond, in a cell of charge −1", "site": "a dangling bond on Si, backed by two Si and one Ge (a model of the Pb1 centre)", "place": "1.0 Å into the Si₀.₅Ge₀.₅ from interface 1, strained Si₀.₅Ge₀.₅(001) under SiO₂", "stack": "SiO₂ on strained Si₀.₅Ge₀.₅(001)", "series": ["H that leaves one passivated site, to end in a nearby bond (at H109, a dangling bond on Si, backed by two Si and one Ge (a model of the Pb1 centre)) in a stack of SiO₂ on strained Si₀.₅Ge₀.₅(001), by the charge", "the step X–H → bare X + H in a nearby bond, in a cell of charge −1 (X is the site's own atom), at the dangling bonds in a stack of SiO₂ on strained Si₀.₅Ge₀.₅(001)", "X–H → bare X + H in a nearby bond, in a cell of charge −1 (X is the site's own atom), at the dangling bond that H109 leaves in a stack of SiO₂ on Si(001) (model 3), and in stacks of the same bonding, by the channel's share of Ge"], "model": "The clean cell has 208 atoms and is 10.9 × 10.9 Å in the plane. It repeats 18 Å of Si₀.₅Ge₀.₅ and 12 Å of amorphous SiO₂, with no vacuum. In the plane the Si₀.₅Ge₀.₅ has r²SCAN's lattice constant of Si (a = 5.444 Å). The alloy is ordered, but its atoms that bond to the film's anions are all Si, and so are those that bear H. Its band edges are those of a 16-atom cell, which in r²SCAN lay within 0.06 eV (about 10% of the gap) of the mean of six random 64-atom ones. The film is one small, fully bonded network of about 2.2 g/cm³, which stands in for the glass. The channel's atoms with one, two and three bonds to O number 2, 5 and 2 at interface 1, and 2, 5 and 0 at interface 2. The cell has the bonds of a model of SiO₂ on Si(001). That is one of 48 networks that were annealed by switching bonds under a model of springs, with six H atoms on chosen sorts of site. The learned potential PET-MAD relaxed the lowest, and r²SCAN chose among eight for a low energy, a clean gap, a small field in the channel and a usual density. The cell was aged until 47 anneals and pushes with PET-MAD proposed nothing that r²SCAN put 0.01 eV lower. r²SCAN then relaxed its atoms and its period. A real interface has many local structures, and this is only one. The disorder of so small a cell leaves a built-in field of about 0.5 V/nm in the film, in HSE06, which shifts its levels with depth.", "method": "Plane-wave PAW DFT in our DFT code, with waves that fade out about a cutoff of 510 eV and end at 561, the one k-point (¼, ¼, ¼) and 0.01 eV of Gaussian smearing. A model of springs sketched routes for this step, with its possible partners and the sides from which they meet. A learned potential followed those, and proposed 4 routes. The meta-GGA r²SCAN took a single point at each one's top, and relaxed the ends of each, with all atoms free in a fixed lattice. It ran a climbing-image nudged elastic band of five inner images on 3 of them, and the one with about the lowest top is given, with a preference for the named bonds and for low ends. The screened hybrid HSE06 then relaxed that route's ends and band again. The values in the double range-separated hybrid HISS are single points on HSE06's structures. A charge's periodic images are removed by this study's own solution of Komsa and Pasquarello's model for layered dielectrics. A band edge is the bulk's in the same functional, lined up by the potential in its layer. Every functional's start, top and end were solved with a search for lower electronic states. This is one step at one site of one model, and another mechanism can be lower. The energies have no vibrations, tunnelling or temperature.", "known_errors": "Against 10 measured activation energies of H₂'s reaction with dangling bonds and of the H's loss, with zero-point terms, HSE06 was 0.35 eV off on average (16% of their size). That missed our marks, but beat predicting no change between like cases. The others' mean misses were: HISS 0.36 eV (17%), r²SCAN 0.39 eV (18%). At the Si and Ge of a channel, its barriers counted from H₂ in the gas were on average 0.33 eV too low (21%), and its energies to free an H atom 0.48 eV too high (18%). Some of the measured barriers count from H₂ dissolved in the oxide, which could move that first error by 0.1 eV (6%) either way. Those are all in Si, SiGe, SiC or SiO₂, and no other material's, passivant's or step's energy was checked. This stack's HSE06 barrier for electrons from Si₀.₅Ge₀.₅ into amorphous SiO₂, as a mean over its interfaces, is 0.70 eV (23%) under one laboratory's measurement. In 162 cases drawn at random, a wider search from another seed found a top over 0.1 eV lower in r²SCAN for 11, by up to 1.05 eV (65% of its barrier). In 124 cases, VASP's r²SCAN barrier on the same structures differed by 0.01 eV on average (0.9%).", "notes": ["In HSE06 and r²SCAN H209 ends on Si85 alone, and not midway in a bond.", "In HSE06, HISS and r²SCAN the start has an electron in the stack's own bands, or on atoms further from the site. Its energy then may depend on this thin cell, so no barrier or reaction energy uses it."], "conventions": "The reaction energy is the end's less the start's. Each is this route's own local minimum, with the reactants or the products side by side, and their lowest form can lie well under it. Atoms keep their numbers in the clean stack, but for added ones and the site's own H, which follow those, and z runs across the layers. Each near atom is given in one periodic image, so a bond may cross the cell's edge. An IAO charge is an atom's charge in our DFT code's intrinsic atomic orbitals. This thin cell's gap is wider than the bulk's, so it can hold a carrier on atoms that it would leave in a thick layer.", "bonds_in_HSE06": {"broken": ["Si102–H209"], "formed": ["Si85–H209"]}, "reverse_barrier_eV": {"HSE06": 0.31, "HISS": 0.38, "r²SCAN": 0.3}, "eV over the neutral passivated site alone and an electron at the conduction edge of Si₀.₅Ge₀.₅": {"top": {"HSE06": 2.38, "HISS": 2.59, "r²SCAN": 2.37}, "end": {"HSE06": 2.07, "HISS": 2.21, "r²SCAN": 2.07}}, "paths": {"HSE06": {"distance_along_it_angstrom": [0.0, 0.71, 1.52, 2.39, 3.12, 3.63, 4.06], "uncorrected_energy_eV": [0.0, 0.1, 0.43, 1.31, 2.02, 1.78, 1.72], "lengths_angstrom": {"Si85–H209": [4.64, 4.27, 3.66, 2.81, 1.97, 1.59, 1.58], "Si94–H209": [3.21, 3.08, 2.9, 2.62, 2.49, 2.58, 2.65], "Si102–H209": [1.47, 1.46, 1.47, 1.55, 2.01, 2.46, 2.66]}}, "r²SCAN": {"distance_along_it_angstrom": [0.0, 0.63, 1.28, 1.89, 2.56, 3.17, 4.08], "uncorrected_energy_eV": [0.0, 0.08, 0.3, 0.65, 1.46, 1.99, 1.7], "lengths_angstrom": {"Si85–H209": [4.67, 4.36, 3.9, 3.36, 2.69, 1.96, 1.57], "Si94–H209": [3.22, 3.11, 2.96, 2.8, 2.57, 2.46, 2.64], "Si102–H209": [1.47, 1.46, 1.46, 1.49, 1.59, 2.0, 2.69]}}}, "hydrogen's_vibrations_in_r²SCAN": {"moving_atoms_with_all_others_held": ["H209"], "harmonic_modes_per_cm": {"start": [604, 655, 2250], "top": ["674i", 664, 895], "end": [716, 895, 1643]}, "zero_point_energy_to_add_eV": {"barrier": {"H": -0.121, "D": -0.086}, "reverse_barrier": {"H": -0.105, "D": -0.074}, "reaction_energy": {"H": -0.016, "D": -0.011}}}, "rates": {"about": "Estimates as (kT/h) exp(−barrier/kT), with any zero-point term above, and with no entropy or tunnelling. They are for atoms that already lie as at that end, so the supply of a reactant isn't in them. A barrier under 0.15 eV has none, nor has a path with no top between its ends, or an end that is held or that lies over a dip. The isotope ratio is from the harmonic partition functions of the modes above. An error of 0.1 eV is a factor of 18 at 125 °C, and of 6 at 400 °C.", "reverse at 125 °C": {"log10_per_second": {"HSE06": 10.3, "HISS": 9.4, "r²SCAN": 10.5}, "spread_in_decades": 1.1, "rate_over_that_with_D_for_every_moving_H": 2.5}, "reverse at 400 °C": {"log10_per_second": {"HSE06": 11.6, "HISS": 11.1, "r²SCAN": 11.7}, "spread_in_decades": 0.6, "rate_over_that_with_D_for_every_moving_H": 1.8}}, "electrons_in_HSE06": {"gap of Si₀.₅Ge₀.₅, eV": 0.74, "start": {"iao_charges": {"H209": -0.07, "Si102": 0.01, "Si85": 0.05, "Si94": -0.1}, "hirshfeld_spins": {"Si48": 0.02, "Si32": 0.02, "Si44": 0.02, "Si46": 0.02}}, "top": {"iao_charges": {"H209": -0.22, "Si102": -0.1, "Si85": 0.1, "Si94": -0.09}, "hirshfeld_spins": {"Si102": 0.44, "Si97": 0.08}, "localised orbitals over the valence edge of Si₀.₅Ge₀.₅": [{"eV": -0.44, "spin": "down", "filling": 1.0, "largest_shares": {"H209": 0.15, "Si102": 0.1, "Si94": 0.07, "Ge91": 0.04}}, {"eV": 0.22, "spin": "up", "filling": 1.0, "largest_shares": {"Si102": 0.25, "H209": 0.13, "Si97": 0.07, "Ge77": 0.04}}, {"eV": 1.34, "spin": "down", "filling": 0.0, "largest_shares": {"Si102": 0.13, "H209": 0.03, "Si94": 0.02, "Si97": 0.02}}]}, "end": {"iao_charges": {"H209": -0.2, "Si102": -0.09, "Si85": 0.13, "Si94": -0.1}, "hirshfeld_spins": {"Si102": 0.57}, "localised orbitals over the valence edge of Si₀.₅Ge₀.₅": [{"eV": -0.22, "spin": "up", "filling": 1.0, "largest_shares": {"Si102": 0.16, "Ge77": 0.04, "Ge91": 0.03, "Si81": 0.03}}, {"eV": 1.25, "spin": "down", "filling": 0.0, "largest_shares": {"Si102": 0.36}}]}}, "ends_in_HSE06": {"start": [{"atom": "H209", "bonds_angstrom": {"Si102": 1.474}}, {"atom": "Si102", "bonds_angstrom": {"H209": 1.474, "Si97": 2.323, "Si94": 2.329, "Ge91": 2.363}, "bond_angles_degrees": [101.3, 108.2, 109.9, 111.7, 111.9, 113.3]}, {"atom": "Si85", "bonds_angstrom": {"Si80": 2.336, "Si94": 2.351, "Ge95": 2.405, "Ge77": 2.415}, "bond_angles_degrees": [106.4, 106.7, 107.0, 109.8, 112.7, 114.0]}, {"atom": "Si94", "bonds_angstrom": {"Si102": 2.329, "Si101": 2.336, "Si85": 2.351, "Ge86": 2.372}, "bond_angles_degrees": [101.3, 103.8, 104.4, 111.3, 116.2, 117.8]}], "end": [{"atom": "H209", "bonds_angstrom": {"Si85": 1.575}}, {"atom": "Si102", "bonds_angstrom": {"Si94": 2.31, "Si97": 2.316, "Ge91": 2.358}, "bond_angles_degrees": [108.2, 108.2, 113.5]}, {"atom": "Si85", "bonds_angstrom": {"H209": 1.575, "Si80": 2.327, "Si94": 2.327, "Ge95": 2.359, "Ge77": 2.709}}, {"atom": "Si94", "bonds_angstrom": {"Si102": 2.31, "Si101": 2.32, "Si85": 2.327, "Ge86": 2.363}, "bond_angles_degrees": [100.3, 103.8, 105.2, 107.3, 116.6, 121.8]}]}, "near_atoms_in_HSE06_angstrom": {"start": {"H209": [1.33, -0.91, 2.05], "Si85": [-1.29, -0.77, -1.78], "Si102": [1.76, -1.31, 0.7], "Si94": [0.06, -2.27, -0.57], "Ge95": [-2.49, 0.79, -0.4], "Ge103": [-1.37, 2.26, 1.26], "Ge91": [2.82, 0.46, -0.44], "Ge88": [1.32, 1.86, -1.76], "O152": [-0.76, -0.45, 2.92], "Si80": [0.03, 0.49, -3.23], "Si125": [-0.29, 1.11, 3.14], "Si96": [-0.06, 3.31, -0.44], "O191": [1.29, 1.49, 2.97], "Si123": [-1.99, -1.52, 2.86], "O171": [-1.49, -2.91, 2.2], "Si101": [-0.99, -3.76, 0.89], "Si97": [3.37, -2.91, 1.2], "Ge77": [-2.75, -2.13, -3.14], "Ge86": [1.3, -3.68, -2.02], "Si81": [4.17, -0.85, -1.87], "O144": [0.1, -4.88, 1.39], "O107": [3.64, -4.06, 0.1], "O197": [2.9, -3.66, 2.55], "O108": [4.87, -2.27, 1.18], "Si138": [2.62, -3.66, 4.13], "O177": [3.25, -2.3, 4.7]}, "top, those over 0.1 Å from the start": {"H209": [0.0, 0.0, 0.0], "Si85": [-1.09, -0.65, -1.51], "Si102": [1.54, -1.12, 0.64], "Si94": [0.13, -2.41, -0.63], "Si97": [3.2, -2.72, 1.22], "Ge77": [-2.64, -1.98, -3.03], "Ge86": [1.31, -3.8, -2.09], "O107": [3.48, -3.87, 0.08], "O197": [2.8, -3.59, 2.54], "O108": [4.74, -2.16, 1.2]}, "end, those over 0.1 Å from the start": {"H209": [-0.02, 0.3, -0.44], "Si85": [-0.97, -0.48, -1.42], "Si94": [0.1, -2.34, -0.51], "Ge95": [-2.6, 0.87, -0.38], "O152": [-0.69, -0.51, 2.87], "Ge77": [-2.59, -1.94, -3.02]}}, "other_routes_in_r²SCAN": ["Its top lies 0.49 eV over the given one's.", "Its top lies 0.49 eV over the given one's."], "run_times": ["r²SCAN relaxation in our DFT code (208 atoms): 57 s on 16 vCPUs (AMD EPYC).", "r²SCAN single point with a search for lower states in our DFT code (208 atoms): 113 s on 16 vCPUs (AMD EPYC).", "sketches of the reaction's routes from a model of springs: 3 s on 2 vCPUs (AMD EPYC).", "searches for saddles and their ends with a learned potential, and not DFT (208 atoms): 31 s on one shared H100.", "r²SCAN single point in our DFT code, 4 runs (208 atoms): 62 to 181 s each on 16 vCPUs (AMD EPYC, Intel Xeon Platinum 8488C).", "r²SCAN relaxation of a reaction's end in our DFT code, 8 runs (208 atoms): 154 to 386 s each on 16 vCPUs (AMD EPYC, AMD EPYC 9755, Intel Xeon 6975P-C).", "r²SCAN elastic band in our DFT code, 3 runs (208 atoms): 84 to 98 s each on one H100.", "r²SCAN single point with a search for lower states in our DFT code, 3 runs (208 atoms): 13 s each on one H100.", "HSE06 relaxation in our DFT code (208 atoms): 292 s on 16 vCPUs (AMD EPYC).", "HSE06 single point with a search for lower states in our DFT code (208 atoms): 31 s on one H200.", "HSE06 relaxation of a reaction's end in our DFT code, 2 runs (208 atoms): 20 s each on one H100.", "HSE06 elastic band in our DFT code (208 atoms): 187 s on one H100.", "HSE06 single point with a search for lower states in our DFT code, 3 runs (208 atoms): 37 s each on one H100.", "HISS single point with a search for lower states in our DFT code, 4 runs (208 atoms): 47 to 64 s each on one H100.", "r²SCAN displacements of hydrogen in our DFT code, 3 runs (208 atoms): 449 to 522 s each on 16 vCPUs (Intel Xeon 6975P-C)."]}